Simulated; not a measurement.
{"formula": "Y6NiBi2", "space_group": "P-62m", "property": "Bader charges", "method": {"name": "r²SCAN+rVV10, with Bader's analysis of the density", "program": "our DFT code", "known_error": "In our tests on over 100 crystals, our DFT code's and VASP's mean charges of an element differed by 0.01 e in the median, and by about 0.3 e at most, in perchlorates, where our DFT code's match a calculation with all the electrons."}, "notes": ["Sites are numbered by element in the order of the structure's list, and are given only where an element's atoms differ by 0.05 e or more.", "A Bader charge is not an oxidation state: in a salt it's usually smaller, and in an alloy it also counts how the atoms share the space.", "Our own script averages the atoms' charges, and gives any maximum of the density on a bond between two like atoms of a non-metal or metalloid to those atoms.", "Electrons between the atoms, as in an electride, count as an atom's unless the density has a maximum there.", "The values leave out spin–orbit coupling.", "The remaining notes are on the crystal's structure and ground state.", "r²SCAN+rVV10 can give a metal moments that are too large, or that the real one lacks, and can choose the wrong order."], "structure": {"cell": {"a": 8.383, "c": 4.092}, "sites": [["Y", "3f", 0.4022, 0, 0], ["Y", "3g", 0.7651, 0, 0.5], ["Ni", "1a", 0, 0, 0], ["Bi", "2d", "1/3", "2/3", 0.5]], "relaxed_in": "r²SCAN+rVV10", "starting_structure": "a calculated one from the Open Quantum Materials Database"}, "values": {"mean_charges_e": {"Y": 1.2, "Ni": -2.96, "Bi": -2.12}, "charges_of_unlike_sites_e": {"Y1": 1.25, "Y2": 1.15}, "mean_basin_volumes_Å3": {"Y": 20.9, "Ni": 36.0, "Bi": 43.8}}, "ground_state": {"method": "r²SCAN+rVV10", "program": "our DFT code", "energy_above_hull_meV_per_atom": 4, "magnetic_order": "ferromagnetic"}, "run_times": {"this_property": ["Our DFT code, r²SCAN+rVV10 single point with Bader charges (9 atoms, 432 k-points, spin-polarised): 39 s on 16 vCPUs (AMD EPYC)."]}}